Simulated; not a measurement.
{"series": "Capture at the (+2/+1) level of v_Zn in crystalline InGaZnO₄, with Ga and Zn ordered in rows, alone and with a neighbouring defect", "what_changes": "the neighbour", "about": "These values are gathered from the members' own records, and the series may have further members that aren't given here. A pair of members is compared in the methods that have both. The methods disagree on it if two put it in opposite orders, each by more than any stated margin, and it's otherwise too close to tell if one is within that margin. Signs are counted likewise. A percentage is null where the mean size is within the margin. Agreement between methods doesn't show that they're right.", "quantities": [{"quantity": "the level above the valence band, in eV", "methods_and_checks": ["DFT, in supercells of 120 to 224 sites, with the screened hybrid HSE06, r²SCAN with 1/ε∞ of exact exchange (DD-r²SCAN), the middle-range hybrid HISS and plain r²SCAN. Each has its own band edges and its own curves, along the line between the two charges' minima. A small v is a vacancy. HSE06's levels passed their lab check, missing 55 measured ones, mostly in Si, Ge and GaN, by 0.13 eV on average (10% of the gap), while HISS's and r²SCAN's failed it. HSE06's differences within a host missed by 0.14 eV, nearly their own mean size, its only three in oxides were about 0.4 eV too shallow, and no gate oxide or silicon nitride was checked."], "members": [{"member": "v_Zn–H_i", "note": "It's outside the gap in r²SCAN.", "HSE06": 0.3, "DD-r²SCAN": 0.94, "HISS": 0.83, "r²SCAN": -0.26}, {"member": "Al_Zn–v_Zn", "note": "+1 is never the stable charge.", "HSE06": 1.04, "DD-r²SCAN": 1.61, "HISS": 1.57, "r²SCAN": 0.07}, {"member": "Si_Ga–v_Zn", "note": "+1 is never the stable charge.", "HSE06": 1.02, "DD-r²SCAN": 1.59, "HISS": 1.55, "r²SCAN": 0.07}, {"member": "Ga_Zn–v_Zn", "note": "+1 is never the stable charge.", "HSE06": 1.04, "DD-r²SCAN": 1.61, "HISS": 1.58, "r²SCAN": 0.08}, {"member": "Sn_Ga–v_Zn", "note": "+1 is never the stable charge. Its own record has further notes.", "HSE06": 1.05, "DD-r²SCAN": 1.61, "HISS": 1.58, "r²SCAN": 0.07}, {"member": "Hf_In–v_Zn", "note": "It lies on site 1 of In's 2 kinds (6 O at a mean 2.19 Å in the crystal). Its own record has further notes. It's outside the gap in r²SCAN.", "DD-r²SCAN": 0.99, "HISS": 0.87, "r²SCAN": -0.18}, {"member": "W_In–v_Zn", "note": "It lies on site 1 of In's 2 kinds (6 O at a mean 2.19 Å in the crystal). Its own record has further notes. It's outside the gap in r²SCAN.", "HSE06": 0.39, "HISS": 0.97}]}, {"quantity": "the mean of the two charges' relaxation energies, in eV", "methods_and_checks": ["DFT, in supercells of 120 to 224 sites, with the screened hybrid HSE06, r²SCAN with 1/ε∞ of exact exchange (DD-r²SCAN), the middle-range hybrid HISS and plain r²SCAN. Each has its own band edges and its own curves, along the line between the two charges' minima. A small v is a vacancy. These missed their lab check: 20 in HSE06, mostly in GaN, were too large by 0.17 eV on average (53% of their mean), as an offset and not a factor, though changes within a host were good to 28%."], "members": [{"member": "v_Zn–H_i", "note": "r²SCAN's rests on an extended curve.", "HSE06": 0.94, "DD-r²SCAN": 1.16, "HISS": 1.28}, {"member": "Al_Zn–v_Zn", "note": "+1 is never the stable charge. r²SCAN's rests on an extended curve.", "HSE06": 1.44, "DD-r²SCAN": 1.55, "HISS": 1.64, "r²SCAN": 1.16}, {"member": "Si_Ga–v_Zn", "note": "+1 is never the stable charge. r²SCAN's rests on an extended curve.", "HSE06": 1.41, "DD-r²SCAN": 1.53, "HISS": 1.63, "r²SCAN": 1.09}, {"member": "Ga_Zn–v_Zn", "note": "+1 is never the stable charge. r²SCAN's rests on an extended curve.", "HSE06": 1.44, "DD-r²SCAN": 1.55, "HISS": 1.64, "r²SCAN": 1.16}, {"member": "Sn_Ga–v_Zn", "note": "+1 is never the stable charge. Its own record has further notes. r²SCAN's rests on an extended curve.", "HSE06": 1.43, "DD-r²SCAN": 1.55, "HISS": 1.64, "r²SCAN": 1.13}, {"member": "Hf_In–v_Zn", "note": "It lies on site 1 of In's 2 kinds (6 O at a mean 2.19 Å in the crystal). Its own record has further notes. r²SCAN's rests on an extended curve.", "HSE06": 0.95, "DD-r²SCAN": 1.17, "HISS": 1.29}, {"member": "W_In–v_Zn", "note": "It lies on site 1 of In's 2 kinds (6 O at a mean 2.19 Å in the crystal). Its own record has further notes.", "HSE06": 1.17, "DD-r²SCAN": 1.38, "HISS": 1.53}]}, {"quantity": "the classical barrier to capturing an electron, in eV, where the level is in the gap and the curves give one under 2.5", "methods_and_checks": ["DFT, in supercells of 120 to 224 sites, with the screened hybrid HSE06, r²SCAN with 1/ε∞ of exact exchange (DD-r²SCAN), the middle-range hybrid HISS and plain r²SCAN. Each has its own band edges and its own curves, along the line between the two charges' minima. A small v is a vacancy. These missed their lab check: half of 16 in HSE06 were 0.12 to 2.3 eV where the measured activation energy is under 0.09, so a high one doesn't show that the real capture is slow."], "members": [{"member": "v_Zn–H_i"}, {"member": "Al_Zn–v_Zn", "note": "+1 is never the stable charge. r²SCAN's rests on an extended curve.", "HSE06": 0.03, "HISS": 0.09, "r²SCAN": 0.03}, {"member": "Si_Ga–v_Zn", "note": "+1 is never the stable charge. r²SCAN's rests on an extended curve.", "HSE06": 0.03, "HISS": 0.09, "r²SCAN": 0.04}, {"member": "Ga_Zn–v_Zn", "note": "+1 is never the stable charge. r²SCAN's rests on an extended curve.", "HSE06": 0.03, "HISS": 0.09, "r²SCAN": 0.03}, {"member": "Sn_Ga–v_Zn", "note": "+1 is never the stable charge. Its own record has further notes. r²SCAN's rests on an extended curve.", "HSE06": 0.03, "HISS": 0.08, "r²SCAN": 0.03}, {"member": "Hf_In–v_Zn", "note": "It lies on site 1 of In's 2 kinds (6 O at a mean 2.19 Å in the crystal). Its own record has further notes."}, {"member": "W_In–v_Zn", "note": "It lies on site 1 of In's 2 kinds (6 O at a mean 2.19 Å in the crystal). Its own record has further notes."}]}, {"quantity": "the classical barrier to capturing a hole, in eV, where the level is in the gap and the curves give one under 2.5", "methods_and_checks": ["DFT, in supercells of 120 to 224 sites, with the screened hybrid HSE06, r²SCAN with 1/ε∞ of exact exchange (DD-r²SCAN), the middle-range hybrid HISS and plain r²SCAN. Each has its own band edges and its own curves, along the line between the two charges' minima. A small v is a vacancy. These missed their lab check: half of 16 in HSE06 were 0.12 to 2.3 eV where the measured activation energy is under 0.09, so a high one doesn't show that the real capture is slow."], "members": [{"member": "v_Zn–H_i", "note": "DD-r²SCAN's and HISS's rest on an extended curve.", "DD-r²SCAN": 0.0, "HISS": 0.04}, {"member": "Al_Zn–v_Zn", "note": "+1 is never the stable charge. DD-r²SCAN's and r²SCAN's rest on an extended curve.", "HSE06": 0.02, "DD-r²SCAN": 0.01, "HISS": 0.0}, {"member": "Si_Ga–v_Zn", "note": "+1 is never the stable charge. DD-r²SCAN's and r²SCAN's rest on an extended curve.", "HSE06": 0.02, "DD-r²SCAN": 0.01, "HISS": 0.0}, {"member": "Ga_Zn–v_Zn", "note": "+1 is never the stable charge. DD-r²SCAN's and r²SCAN's rest on an extended curve.", "HSE06": 0.02, "DD-r²SCAN": 0.01, "HISS": 0.0}, {"member": "Sn_Ga–v_Zn", "note": "+1 is never the stable charge. Its own record has further notes. HSE06's, DD-r²SCAN's and r²SCAN's rest on an extended curve.", "HSE06": 0.02, "DD-r²SCAN": 0.01, "HISS": 0.0}, {"member": "Hf_In–v_Zn", "note": "It lies on site 1 of In's 2 kinds (6 O at a mean 2.19 Å in the crystal). Its own record has further notes. HSE06's and DD-r²SCAN's rest on an extended curve.", "HSE06": 0.09, "DD-r²SCAN": 0.0, "HISS": 0.03}, {"member": "W_In–v_Zn", "note": "It lies on site 1 of In's 2 kinds (6 O at a mean 2.19 Å in the crystal). Its own record has further notes. DD-r²SCAN's rests on an extended curve.", "DD-r²SCAN": 0.02, "HISS": 0.05}]}]}